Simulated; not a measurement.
{"formula": "Cs2Hg3I8", "space_group": "Cm", "property": "the gap in a hybrid made for molecules, with unscreened exchange at long range", "method": {"name": "a long-range corrected hybrid, starting from the crystal as relaxed in r²SCAN+rVV10", "program": "dft", "settings": {"hybrid": "LC-wPBE"}, "run_in": "LC-ωPBE", "as_run": ["The DFT code calculated the crystal as relaxed in r²SCAN+rVV10, with no atom moved, in LC-ωPBE, which has no exact exchange at short range and 100% at long range, on PBE."], "in_general": "CAM-B3LYP (Yanai et al., 2004) and LC-ωPBE (Vydrov and Scuseria, 2006) lack a crystal's screening. Spin–orbit coupling and zero-point motion are left out. Allowing for those, in our tests CAM-B3LYP's gaps were 1 to 3 eV too wide in semiconductors and main-group oxides, and LC-ωPBE's 4 to 5, reaching 5 and 7 with partly filled d shells. CAM-B3LYP was within about 1 eV in alkali halides and alkaline-earth fluorides. The DFT code gives the levels and the moments. Our own scripts find the band edges, taking levels between the k-mesh's points from a like hybrid of shorter range.", "caveats": ["Spin–orbit coupling, which is left out, may narrow this gap. In our tests on 207 iodides, pooled over methods from PBE and r²SCAN to hybrids and G₀W₀, it took 0.2 eV off the gap in the median, and up to 0.5."]}, "notes": ["The DFT code calculated the crystal as relaxed in r²SCAN+rVV10, with no atom moved, in LC-ωPBE, which has no exact exchange at short range and 100% at long range, on PBE."], "values": {"band_gap_by_LC-ωPBE_in_eV": 7.3}, "structure": {"cell": {"a": 7.37, "b": 21.858, "c": 7.665, "beta": 110.16}, "sites": [["Cs", "4b", 0, 0.1309, 0], ["Hg", "2a", 0.2257, 0, 0.5516], ["Hg", "4b", 0.3784, 0.1942, 0.6405], ["I", "2a", 0.3204, 0, 0.9272], ["I", "2a", 0.8759, 0, 0.2753], ["I", "4b", 0.0101, 0.3067, 1.0202], ["I", "4b", 0.4606, 0.3086, 0.4961], ["I", "4b", 0.4777, 0.0943, 0.4646]], "relaxed_in": "r²SCAN+rVV10", "starting_structure": "a calculated one from the Materials Project"}, "notes_on_the_results": {"notes": ["Band gap (LC-ωPBE): 7.30 eV, direct, at Γ. Spin–orbit coupling, which is left out, may narrow this gap. In our tests on 207 iodides, pooled over methods from PBE and r²SCAN to hybrids and G₀W₀, it took 0.2 eV off the gap in the median, and up to 0.5. r²SCAN+rVV10's own gap is 2.03 eV, and direct."]}, "run_times": {"this_calculation": ["LC-ωPBE single point (13 atoms, 20 k-points): 3.0 min on 32 vCPUs (Intel Xeon).", "The DFT code, double-range-separated hybrid single point with band energies (13 atoms, 20 k-points, bands at 4 k-points): 5.4 min on 32 vCPUs (AMD EPYC).", "Together these used 4.5 vCPU-hours."]}}